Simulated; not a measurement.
{"step": "AlH(Me-amd)* → Al(Me-amd)* + H*", "abbreviations": {"Me-amd": "N,N'-dimethylacetamidinate, C4H9N2"}, "face": "θ-CuAl₂(001)", "about": "Part of a network of reactions for the thermal atomic layer deposition of CuAl2 on itself. The slab was cut from the crystal at rev-vdW-DF2's lattice (a = 6.044, c = 4.870 Å), and is 7.1 Å thick, with its lowest 55% of atoms held and Al outermost. In rev-vdW-DF2 it had the lowest surface energy of 29 endings of 9 low-index faces that aren't polar, each in its smallest cell, at chemical potentials midway between those of the film's equilibria with its two neighbouring solids. In rev-vdW-DF2's tests of this slab with Cl, CO and an adatom, a finer k-mesh than the energies' moved an energy of adsorption by up to 0.07 eV (5.8%), a wider cell (where the site was the same) by 0.02 eV (1.8%), and more held layers by 0.10 eV (8.0%), where the percentages are of those energies' mean size. The film is taken to be this form of the crystal, though it may grow in another, or be amorphous.", "method": "Plane-wave PAW DFT in our DFT code. rev-vdW-DF2 made the structures and vibrations, from starts that learned potentials proposed, and r²SCAN+rVV10, optB88-vdW and RPBE are single points on those structures. optB88-vdW is close kin to rev-vdW-DF2, so their agreement shows little, and RPBE has no dispersion, so it binds large fragments too weakly. A star marks what is adsorbed. Each fragment is alone in its cell on a clean face, where a film that grows is crowded and rough. Energies are electronic, with no zero-point energy unless they say so. The slab is Al64Cu24, with its lowest 48 atoms held, in a cell of 1.46 nm² by 25 Å, with a dipole correction. Its k-mesh is 3×3 for structures and 3×3 for energies, which are extrapolated from a Gaussian smearing of 0.2 eV. Each energy had a search for lower electronic states. rev-vdW-DF2's also tested for a magnet, and the other methods have spin only where it found one. Wavenumbers are with the slab held still, so by the reduced mass the stretch of a bond to one of its atoms is too low, by up to about half where that atom is much the lighter. Reactants and products are each at their lowest found, and apart, from runs that aren't among those timed here. Atoms count as bonded within 1.22 times the sum of their covalent radii plus 0.1 Å, and hollows of different stacking aren't told apart.", "search": "The learned potential PET-MAD began 18 scans and 40 guesses with the bonds half made, and refined the lowest, which it also tried at 24 other places. Another learned potential climbed from 32 copies of the lowest tops. DFT tried 3 of the lowest paths, and a lower one may exist. Moves between sites and conformers are taken to be faster than the step. One calculator jumped between all these structures, which is the likely cause of any warning on its trajectory's energy.", "known_errors": ["Against 15 barriers of small molecules on Ru, Rh, Ir and NiAl, derived from measurements (three are those of functionals that match molecular beams, one of them RPBE), the mean absolute error was 0.41 eV (46% of the mean size) in rev-vdW-DF2, 0.50 (55%) in r²SCAN+rVV10, 0.35 (39%) in optB88-vdW and 0.16 (18%) in RPBE. On average rev-vdW-DF2 put the 7 from the gas 0.56 eV (77%) too low, the 5 splittings on the surface 0.29 eV (31%) too low and the 3 recombinations 0.28 eV (22%) too high. In rev-vdW-DF2, 29 differences between them of over 0.2 eV (0.87 on average) were 58% off, and 86% had the right sign. So rev-vdW-DF2 missed our pass mark (0.2 eV and 25%, with differences under 50% off and 85% right in sign). RPBE met it. Trends between faces are barely tested. No measured case had a halogen, a precursor or a large ligand, or was on Mo or a silicide.", "In all 26 whole reactions that were checked against tabulated enthalpies (of metal halides, carbonyls and RuO₄), all four methods put the way from the gaseous precursor to the film too far uphill, by a mean 1.6 to 1.9 eV a molecule (47% to 57% of the mean size). Their spread doesn't show this error, and how it's shared among the steps is unknown.", "A random 162 steps were searched again on PET-MAD alone, about three times as hard and from another seed. In rev-vdW-DF2 its top was over 0.1 eV lower (about 14% of a typical barrier) in 24, and that much higher in 11. Only 10 of the lower ones were converged saddles that lead to the products, and those were at most 0.5 eV lower.", "As a test of the program alone, VASP made r²SCAN+rVV10 single points on the same structures for 1099 steps of smaller fragments without spin. Its barriers differed from our DFT code's by a mean 0.004 eV (0.6% of their mean size), and by at most 0.03."], "outcome": "The top is a saddle that was converged on DFT's forces, with a negative curvature along its mode. DFT relaxations from its two sides gave the structures before and after it. Those could stop at 0.05 eV/Å, so either may be a shelf and no true minimum.", "top_above_the_reactants_eV": {"rev-vdW-DF2": 0.71, "r²SCAN+rVV10": 0.71, "optB88-vdW": 0.79, "RPBE": 0.25, "range": "0.54 eV, 88% of their mean size (0.08 eV without RPBE)"}, "reaction_energy_eV": {"rev-vdW-DF2": 0.31, "r²SCAN+rVV10": 0.36, "optB88-vdW": 0.33, "RPBE": 0.36, "range": "0.05 eV, 15% of their mean size (0.05 eV without RPBE)", "signs": "agree"}, "rates": {"about": "By transition-state theory, at kT/h over the highest in free energy of the top and the two sides, with no tunnelling, diffusion or count of equivalent paths. Where two fragments meet, a constant is per site, and is to be multiplied by both coverages. The adsorbate's atoms vibrate harmonically on a rigid slab, with imaginary modes and those under 50 cm⁻¹ raised to that, which understates the entropy of what is loosely bound.", "°C": [200, 300, 400], "forward": {"rev-vdW-DF2_zero_point_change_to_the_top_eV": 0.0, "rev-vdW-DF2_prefactor_over_the_top_at_300_°C_per_s": "1.8e+14", "log10_rate_constant_per_s": {"rev-vdW-DF2": [6.6, 8.0, 9.0], "r²SCAN+rVV10": [6.6, 8.0, 9.0], "optB88-vdW": [5.8, 7.3, 8.4], "RPBE": [10.0, 10.7, 11.2], "range": [4.2, 3.4, 2.8], "range_without_RPBE": [0.8, 0.7, 0.6]}}, "backward": {"rev-vdW-DF2_zero_point_change_to_the_top_eV": 0.05, "rev-vdW-DF2_prefactor_over_the_top_at_300_°C_per_s": "8.1e+13", "log10_rate_constant_per_s": {"rev-vdW-DF2": [9.1, 10.0, 10.6], "r²SCAN+rVV10": [9.7, 10.4, 11.0], "optB88-vdW": [8.5, 9.5, 10.1], "RPBE": [13.0, 13.1, 13.1], "range": [4.5, 3.6, 3.0], "range_without_RPBE": [1.2, 0.9, 0.9]}}}, "in_rev-vdW-DF2": {"apart": {"AlH(Me-amd)*": "Al to 3 Al; N to 1 Al (×2); C to 1 Al", "Al(Me-amd)*": "Al to 4 Al and 1 Cu; N to 1 Al; C to 1 Al; N to 2 Al", "H*": "H to 1 Al"}, "along_the_path": {"before": {"eV_against_the_top_on_the_structures_mesh": -0.36, "parting_Al1–H17_Å": 1.73, "bonded": "Al to 4 Al and 1 Cu; N to 1 Al; H to 1 Al"}, "top": {"eV_against_the_top_on_the_structures_mesh": 0.0, "parting_Al1–H17_Å": 2.65, "bonded": "Al to 4 Al and 1 Cu; N to 1 Al; H to 1 Al"}, "after": {"eV_against_the_top_on_the_structures_mesh": -0.01, "parting_Al1–H17_Å": 2.97, "bonded": "Al to 4 Al and 1 Cu; N to 1 Al; H to 1 Al"}}, "at_the_top": {"bonds_to_the_slab_Å": {"Al1–Cu(s)": [2.48], "Al1–Al(s)": [2.52, 2.59, 2.92, 2.95], "N12–Al(s)": [2.0], "H17–Al(s)": [1.63]}, "own_bonds_Å": {"Al1–N6": 1.89, "C2–N6": 1.46, "N6–C7": 1.34, "C7–C8": 1.51, "C7–N12": 1.34, "N12–C13": 1.47}, "bader_charge_e": "not given, as its basins were doubtful", "work_function_eV": {"clean": 4.06, "with_it": 3.21}, "d_band_centre_of_the_bonded_atoms_when_clean_eV": -3.8, "largest_move_of_a_slab_atom_Å": 0.57, "wavenumbers_cm-1": "20i 47 72 80 116 127 152 178 194 207 239 255 290 335 388 416 434 453 525 568 646 835 967 1004 1025 1075 1088 1109 1140 1156 1347 1376 1382 1412 1415 1435 1440 1445 1458 1466 1517 1682 2900 2918 2954 2967 2978 2991 2994 3021 3077", "structure_Å": "Al1 0.00 0.00 1.51; C2 0.65 -0.16 4.28; H3 1.44 -0.83 4.65; H4 0.03 0.17 5.13; H5 1.14 0.73 3.86; N6 -0.15 -0.78 3.22; C7 -0.88 -1.88 3.46; C8 -1.03 -2.39 4.87; H9 -0.26 -1.99 5.54; H10 -2.01 -2.10 5.28; H11 -0.97 -3.49 4.89; N12 -1.48 -2.52 2.45; C13 -2.45 -3.56 2.84; H14 -3.06 -3.81 1.97; H15 -1.95 -4.49 3.18; H16 -3.13 -3.22 3.63; H17 1.85 -1.85 1.91; Cu(s) 0.13 -0.59 -0.89; Al(s) 1.38 1.67 0.23; Al(s) 2.18 -1.59 0.34; Al(s) -2.14 0.57 0.17; Al(s) -1.06 -2.53 0.50"}}, "notes": ["In RPBE the top lies below the reactants or the products, so the barrier is only the rise to the higher of those."], "run_times": ["a search for a fragment's poses with the learned potential PET-MAD (105 atoms): 1,005 s on 16 vCPUs (AMD EPYC).", "a search for a step's saddles with the learned potential PET-MAD (105 atoms): 1,625 s on 16 vCPUs (AMD EPYC).", "rev-vdW-DF2 search for a saddle and its ends in our DFT code, with the learned potential PET-MAD choosing the steps, 2 runs (105 atoms): 788 to 794 s each on 16 vCPUs (AMD EPYC).", "rev-vdW-DF2 relaxation of a slab in our DFT code (88 atoms): 45 s on 16 vCPUs (AMD EPYC).", "rev-vdW-DF2 single point on a slab in our DFT code, with a search for lower electronic states, 3 runs (88 to 105 atoms): 29 to 313 s each on 16 vCPUs (AMD EPYC).", "r²SCAN+rVV10 single point on a slab in our DFT code, with a search for lower electronic states, 2 runs (88 to 105 atoms): 112 to 183 s each on 16 vCPUs (AMD EPYC).", "optB88-vdW single point on a slab in our DFT code, with a search for lower electronic states, 2 runs (88 to 105 atoms): 32 to 58 s each on 16 vCPUs (AMD EPYC).", "RPBE single point on a slab in our DFT code, with a search for lower electronic states, 2 runs (88 to 105 atoms): 34 to 52 s each on 16 vCPUs (AMD EPYC).", "searches for saddles and their ends with a learned potential, and not DFT (105 atoms): 35 s on one shared H100.", "rev-vdW-DF2 force constants of an adsorbate by finite differences in our DFT code, 3 runs (105 atoms): 1,119 to 1,325 s each on 16 vCPUs (AMD EPYC)."]}